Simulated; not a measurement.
{"formula": "YCu4In", "space_group": "F-43m", "property": "vacancy", "of": {"defect": "Cu vacancy", "charge": 0}, "method": {"name": "r²SCAN supercell, relaxed in a fixed cell", "program": "dft", "known_error": "In 25 pure metals the vacancy's energy was 0.3 eV from the measured one on average and up to 1.1 eV off; no alloy or metallic compound was checked, and of magnetic compounds only two oxides, whose O vacancies were 0.3 and 0.9 eV too high."}, "notes": ["It is in a supercell of 48 atoms that repeats every 10.2 Å.", "In the compound the chemical potential of Cu is at most its element's, and wherever it is lower, the vacancy costs less by as much."], "caution": "The crystal's structure or ground state is in some doubt; see the notes after the results.", "values": {"formation_energy_with_its_atom_put_in_its_element_eV": 1.23, "the_same_with_no_atom_moved_eV": 1.3, "element_as": "fcc Cu (space group Fm-3m)", "change_of_net_moment_muB": 0.0}, "structure": {"cell": {"a": 7.178}, "sites": [["Y", "4a", 0, 0, 0], ["Cu", "16e", 0.6246, 0.6246, 0.6246], ["In", "4c", 0.25, 0.25, 0.25]], "relaxed_in": "r²SCAN", "starting_structure": "a calculated one from the Materials Project"}, "ground_state": {"method": "r²SCAN", "program": "dft", "energy_above_hull_meV_per_atom": 0, "magnetic_order": "none"}, "notes_on_the_results": {"notes": ["Relaxing moves the nearest atoms: 6 Cu by under 0.01 Å on average; 3 In by 0.03 Å outwards; 3 Y by 0.08 Å inwards.", "A learned potential (PET-OMat) gave DFT its first guess, and found no other low minimum by pushing the atoms around this vacancy.", "The remaining notes are on the crystal's structure and ground state.", "The ground state's bands, in r²SCAN, touch or overlap only slightly, and that functional can close a real gap."]}, "run_times": {"this_property": ["The learned potential PET-OMat, relaxations of a supercell with a vacancy (47 atoms, 1 defect position): 20 s on 16 vCPUs (Intel Xeon).", "r²SCAN relaxation in a fixed cell, 2 runs (3×3×3 k-mesh, 4 steps): 28 s (47 atoms) and 29 s (48 atoms) on 16 vCPUs (AMD EPYC).", "r²SCAN single point, 3 runs (47 atoms): from 42 s (3×3×3 k-mesh, spin-polarised) to 1.7 min (6×6×6 k-mesh) on 16 vCPUs (AMD EPYC), summing to 3.3 min.", "r²SCAN single point, 3 runs: from 6 s (6 atoms, 6×6×6 k-mesh) to 71 s (47 atoms, 3×3×3 k-mesh) on 4 vCPUs (AMD EPYC), summing to 89 s.", "Together these used 79 vCPU-minutes.", "Its runs, timed or not, include those on the perfect crystal, but not any shared ones behind its element's energy."]}}